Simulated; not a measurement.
{"molecule": "V(SiH3)Cl3", "what": "How trichloro(silyl)vanadium ionises, takes up an electron and breaks into ions, in the gas", "formula": "H3Cl3SiV", "ligands": {"SiH3": "silyl"}, "about": "Each species is calculated as one molecule in vacuum, in its lowest form found. Molecules are chosen to fill series, and some have never been made.", "series": ["The ions of M(SiH3)Cl3, in the gas", "The ions of VCl3X, in the gas", "Ions by the loss of SiH3 from M(SiH3)Cl3, in the gas", "Ions by the loss of X from VCl3X, in the gas", "Ions by the loss of Cl from M(SiH3)Cl3, in the gas", "Ions by the loss of Cl from VCl3X, in the gas"], "method": {"program": "PySCF 2.15.1, with density fitting. Our own code converges most of its orbitals, by direct minimisation, moves the atoms, and does some of its sums in a faster order.", "structures": "Relaxed in ωB97X-D3(BJ) and def2-TZVP (def2-SVP on C and H past 12 atoms), with core potentials beyond Kr, and with diffuse s and p functions for an anion. Differences of its forces gave the harmonic vibrations. Hirshfeld's charges and spins rest on spherical, spin-restricted Hartree–Fock atoms in their ground configurations, with fractional fillings.", "search": "A neutral's shapes, conformers and spins were searched with the learned potential OrbMol-v2, and then with DFT. Each ion was relaxed in its likely spins, first in def2-SVP, from the neutral's structure, from forms that the potential proposed and, with up to 8 atoms, from stretched and bent ones. It's the lowest form that any start reached, even if its bonds changed. Other isomers weren't searched for, and may lie lower. For V(SiH3)Cl2⁺, a low form with other bonds that the search had passed over was then tried in ωB97M-V. Whatever its spin, such a further form is given only if, with the shared terms, it's over 0.05 eV below the first in ωB97M-V, and below it in another functional too.", "energies": "Differences of single points on those structures, with all electrons and scalar relativity (X2C), in x2c-TZVPPall with diffuse s, p and d functions (on H, x2c-TZVPall with a diffuse s). Each electronic state is the lowest found in ωB97X-D3(BJ), and the other methods start from it. Open shells are unrestricted, and so is a singlet where that was found to lower it. The main method is ωB97M-V, whose VV10 term is added after convergence, and B2GP-PLYP is a double hybrid. Each species has the spin that is lowest in ωB97M-V, unless all three other functionals put another lower. PBE0, and r²SCAN more so, tend to spread a hole or an extra electron too widely, which makes such ions too stable. An anion counts only if it holds its electron, in ωB97M-V and at its own structure, since the energy of one that doesn't depends on the basis.", "CCSD(T)": "On BHandHLYP's determinant of the same state, in x2c-QZVPPall with diffuse s to f functions (on H, x2c-TZVPPall with diffuse s and p). The empty orbitals are cut to the natural ones with fillings over about 10⁻⁴, and MP2 adds the rest. The valence is correlated, with the outer core of groups 1 to 12 and the filled d shell of groups 13 and 14. It isn't extrapolated to a complete basis.", "shared_terms": "Every method's value includes the same spin–orbit shift, from two-component X2C with Boettger's screening, in a split-valence basis, with 30% exact and 70% non-collinear Slater exchange, whose spin part is scaled where a transition metal's spin would otherwise change. In tests that scaling itself lowered a state by up to 0.14 eV (2% of an ionisation energy), and which states had it isn't recorded. The shift can also miss much of a degenerate level's lowering, which matters most in small radicals of heavy metals. Adiabatic values and thresholds are for 0 K, with the same unscaled zero-point energies. Vertical ones have none. An affinity is positive where the anion lies below the neutral.", "neutrals_whose_search_was_refined_in_PBE0-D3(BJ)_in_dft": ["V(SiH3)Cl3", "VCl3", "SiH3"]}, "checks_against_measurements": ["On 24 measured vertical ionisation energies of transition metals' compounds (d⁰ and d¹⁰ halides and oxides, metallocenes and two carbonyls), ωB97M-V is off by a mean of 0.22 eV (2.3%), which passes the limit of 5% that was set beforehand, as do its trends. It had no case like this one, so this counts as unchecked.", "On 23 measured adiabatic ionisation energies of transition metals' compounds (small oxides, carbonyls, Cp compounds and three monofluorides), ωB97M-V is off by a mean of 0.22 eV (2.9%), which passes the limit of 5% that was set beforehand, as do its trends. It had no case like this one, so this counts as unchecked.", "On 36 measured adiabatic electron affinities of transition metals' compounds (mostly oxides and carbonyls, with only two halides), ωB97M-V is off by a mean of 0.20 eV (9.8%), which passes the limit of 12% that was set beforehand, as do its trends. It had no case like this one, so this counts as unchecked.", "On 14 measured vertical detachment energies (two thirds of them of metal halides' closed-shell anions), ωB97M-V is off by a mean of 0.13 eV (2.7%), but that is too few to judge. It gave no value for 1 more. Its mean signed error is -2.0%, and its largest is 0.22 eV. Its differences between related molecules are 17% off, and 5 of the 5 that are clearly not zero have the right sign. The other methods' mean errors are PBE0-D3(BJ) 11.1% on 14, r²SCAN-D4 15.0% on 14, B2GP-PLYP-D3(BJ) 5.4% on 14, CCSD(T) 1.2% on 14.", "On 16 measured thresholds of dissociative ionisation (of halomethanes, three hydrides and three carbonyls), ωB97M-V is off by a mean of 0.25 eV (2.1%), which passes the limit of 3% that was set beforehand, as do its trends. It had no case like this one, so this counts as unchecked.", "Vertical affinities and the other thresholds have no check of their own."], "check_of_the_search": "120 of these molecules, of up to 25 atoms, were drawn at random and calculated again from other starts, with twice the search. Of 63 main-group ones, 59 kept their ionisation energies and adiabatic affinity within 0.05 eV (about 0.5% of an ionisation energy), and in 1 a value changed by over 0.2 eV or only one search found the ion. Of 57 with a transition metal, 54 kept their ionisation energies and adiabatic affinity within 0.05 eV (about 0.5% of an ionisation energy), and in none a value changed by over 0.2 eV or only one search found the ion.", "check_in_a_second_code": "Psi4 1.11 repeated ωB97M-V's single points for 56 small molecules drawn at random, from its own first guess and with no search for the electronic state. Of 99 adiabatic ionisation energies and affinities, 88 agree within 0.02 eV (about 0.2% of an ionisation energy, or 1% of an affinity), and 9 differ by over 0.1 eV. In 8 of those Psi4's total energies are the higher, as they would be if it stopped in a higher state. The median difference is 0.3 meV. ", "doubts": ["Some of these results are doubtful; see the notes after them."], "ionisation": {"vertical_ionisation_energy": {"eV": {"ωB97M-V": 8.92, "PBE0-D3(BJ)": 8.86, "r²SCAN-D4": 8.49, "B2GP-PLYP-D3(BJ)": 8.31, "CCSD(T)": 8.62}, "agreement": "They agree on its sign, and span 0.61 eV (7% of ωB97M-V's).", "of_which_eV": {"spin–orbit": 0.0}}, "adiabatic_ionisation_energy": {"the_ion_is": "rearranged", "eV": {"ωB97M-V": 7.4, "PBE0-D3(BJ)": 7.47, "r²SCAN-D4": 7.73, "B2GP-PLYP-D3(BJ)": 7.41, "CCSD(T)": 7.67}, "agreement": "They agree on its sign, and span 0.33 eV (4% of ωB97M-V's).", "of_which_eV": {"zero-point": 0.02, "spin–orbit": 0.0}}, "the_ion's_relaxation_from_the_neutral's_structure_in_ωB97M-V_eV": -1.55, "the_orbital_that_is_emptied_in_ωB97M-V": {"percent_on": {"V 3d": 80, "Cl 3p": 16}, "rms_radius_Å": 1.2, "without_that_electron_it_is_a": "singlet"}, "notes": ["V(SiH3)Cl3⁺ has 1 new Si–Cl contact at a bonding distance (2.18 Å).", "A spectrum is unlikely to show the adiabatic value, since that form is so unlike the neutral, and a barrier may lie between them.", "In the search's def2-SVP, the lowest form with the neutral's bonds is a singlet 1.3 eV higher, which may not be a minimum."]}, "attachment": {"vertical_electron_affinity": {"eV": {"ωB97M-V": 3.0, "PBE0-D3(BJ)": 2.92, "r²SCAN-D4": 2.66, "B2GP-PLYP-D3(BJ)": 3.01, "CCSD(T)": 2.83}, "agreement": "They agree on its sign, and span 0.35 eV (12% of ωB97M-V's).", "of_which_eV": {"spin–orbit": 0.0}}, "adiabatic_electron_affinity": {"eV": {"ωB97M-V": 3.68, "PBE0-D3(BJ)": 3.55, "r²SCAN-D4": 3.3, "B2GP-PLYP-D3(BJ)": 3.63, "CCSD(T)": 3.41}, "agreement": "They agree on its sign, and span 0.38 eV (10% of ωB97M-V's).", "of_which_eV": {"zero-point": 0.04, "spin–orbit": 0.0}}, "anion's_vertical_detachment_energy": {"eV": {"ωB97M-V": 4.17, "PBE0-D3(BJ)": 3.98, "r²SCAN-D4": 3.63, "B2GP-PLYP-D3(BJ)": 4.2, "CCSD(T)": 3.95}, "agreement": "They agree on its sign, and span 0.57 eV (14% of ωB97M-V's).", "of_which_eV": {"spin–orbit": 0.0}}, "the_ion's_relaxation_from_the_neutral's_structure_in_ωB97M-V_eV": -0.63, "the_extra_electron's_orbital_in_the_relaxed_anion_in_ωB97M-V": {"percent_on": {"V 3d": 82, "Cl 3p": 15}, "rms_radius_Å": 1.3, "without_that_electron_it_is_a": "doublet"}}, "breaking": {"a_threshold_is": "The least energy that an electron has to bring, for two parts at rest in their lowest forms. An ion can appear later than that, since no barrier or rate of breaking is calculated, and attachment happens only at the molecule's resonances, which aren't calculated either. A negative threshold means that the step gives out energy. To break a bond into neutrals or an ion pair, an electron usually has to excite the molecule first, which can take several eV more than the energy given. Only the breaks that are listed were calculated, and another, such as one within a ligand or the loss of H2 or HX, may need less.", "breaks": [{"parts": [{"species": "VCl3", "name": "vanadium trichloride", "spins": {"VCl3": "triplet"}, "notes": ["Its ions weren't calculated here."]}, {"species": "SiH3", "name": "silyl radical", "spins": {"SiH3": "doublet", "SiH3⁺": "singlet", "SiH3⁻": "singlet"}, "in_ωB97M-V_eV": {"adiabatic ionisation energy": 7.97, "adiabatic electron affinity": 1.45}}], "thresholds": [{"bond dissociation energy at 0 K": "V(SiH3)Cl3 → VCl3 + SiH3", "eV": {"ωB97M-V": 1.36, "PBE0-D3(BJ)": 1.34, "r²SCAN-D4": 1.5, "B2GP-PLYP-D3(BJ)": 1.32, "CCSD(T)": 1.55}, "agreement": "They agree on its sign, and span 0.23 eV (17% of ωB97M-V's).", "of_which_eV": {"zero-point": -0.11, "spin–orbit": 0.0}}, {"dissociative ionisation": "e⁻ + V(SiH3)Cl3 → VCl3 + SiH3⁺ + 2 e⁻", "eV": {"ωB97M-V": 9.33, "PBE0-D3(BJ)": 9.56, "r²SCAN-D4": 9.84, "B2GP-PLYP-D3(BJ)": 9.34, "CCSD(T)": 9.65}, "agreement": "They agree on its sign, and span 0.51 eV (5% of ωB97M-V's).", "of_which_eV": {"zero-point": -0.08, "spin–orbit": 0.0}, "dissociation_energy_of_V(SiH3)Cl3⁺_into_these_in_ωB97M-V_eV": 1.94}, {"dissociative attachment": "e⁻ + V(SiH3)Cl3 → VCl3 + SiH3⁻", "eV": {"ωB97M-V": -0.09, "PBE0-D3(BJ)": 0.03, "r²SCAN-D4": 0.23, "B2GP-PLYP-D3(BJ)": 0.08, "CCSD(T)": 0.18}, "agreement": "They disagree on its sign, and span 0.32 eV (356% of ωB97M-V's).", "of_which_eV": {"zero-point": -0.16, "spin–orbit": 0.0}, "dissociation_energy_of_V(SiH3)Cl3⁻_into_these_in_ωB97M-V_eV": 3.59}]}, {"parts": [{"species": "V(SiH3)Cl2", "name": "dichloro(silyl)vanadium", "spins": {"V(SiH3)Cl2": "triplet", "V(SiH3)Cl2⁺": "quartet", "V(SiH3)Cl2⁻": "quartet"}, "in_ωB97M-V_eV": {"adiabatic ionisation energy, to V(SiH3)Cl2⁺ (rearranged)": 7.18, "adiabatic electron affinity": 2.85}, "notes": ["V(SiH3)Cl2⁺ has 1 new V–H contact at a bonding distance (1.94 Å) and 1 new Si–Cl contact at a bonding distance (2.11 Å).", "In the search's def2-SVP, the lowest form with the neutral's bonds is a doublet 2.0 eV higher, which may not be a minimum."]}, {"species": "Cl", "name": "chlorine atom", "spins": {"Cl": "doublet", "Cl⁺": "triplet", "Cl⁻": "singlet"}, "in_ωB97M-V_eV": {"adiabatic ionisation energy": 12.99, "adiabatic electron affinity": 3.59}}], "thresholds": [{"bond dissociation energy at 0 K": "V(SiH3)Cl3 → V(SiH3)Cl2 + Cl", "eV": {"ωB97M-V": 3.33, "PBE0-D3(BJ)": 3.42, "r²SCAN-D4": 3.77, "B2GP-PLYP-D3(BJ)": 3.42, "CCSD(T)": 3.63}, "agreement": "They agree on its sign, and span 0.44 eV (13% of ωB97M-V's).", "of_which_eV": {"zero-point": -0.07, "spin–orbit": -0.04}}, {"dissociative ionisation": "e⁻ + V(SiH3)Cl3 → V(SiH3)Cl2⁺ (rearranged) + Cl + 2 e⁻", "eV": {"ωB97M-V": 10.51, "PBE0-D3(BJ)": 10.73, "r²SCAN-D4": 11.26, "B2GP-PLYP-D3(BJ)": 10.61, "CCSD(T)": 11.03}, "agreement": "They agree on its sign, and span 0.75 eV (7% of ωB97M-V's).", "of_which_eV": {"zero-point": 0.01, "spin–orbit": -0.04}, "dissociation_energy_of_V(SiH3)Cl3⁺_into_these_in_ωB97M-V_eV": 3.12}, {"dissociative ionisation": "e⁻ + V(SiH3)Cl3 → V(SiH3)Cl2 + Cl⁺ + 2 e⁻", "eV": {"ωB97M-V": 16.32, "PBE0-D3(BJ)": 16.39, "r²SCAN-D4": 16.8, "B2GP-PLYP-D3(BJ)": 16.31, "CCSD(T)": 16.53}, "agreement": "They agree on its sign, and span 0.49 eV (3% of ωB97M-V's).", "of_which_eV": {"zero-point": -0.07, "spin–orbit": -0.01}, "dissociation_energy_of_V(SiH3)Cl3⁺_into_these_in_ωB97M-V_eV": 8.92}, {"dissociative attachment": "e⁻ + V(SiH3)Cl3 → V(SiH3)Cl2⁻ + Cl", "eV": {"ωB97M-V": 0.48, "PBE0-D3(BJ)": 0.69, "r²SCAN-D4": 1.18, "B2GP-PLYP-D3(BJ)": 0.66, "CCSD(T)": 0.93}, "agreement": "They agree on its sign, and span 0.70 eV (146% of ωB97M-V's).", "of_which_eV": {"zero-point": -0.1, "spin–orbit": -0.04}, "dissociation_energy_of_V(SiH3)Cl3⁻_into_these_in_ωB97M-V_eV": 4.16}, {"dissociative attachment": "e⁻ + V(SiH3)Cl3 → V(SiH3)Cl2 + Cl⁻", "eV": {"ωB97M-V": -0.25, "PBE0-D3(BJ)": -0.1, "r²SCAN-D4": 0.2, "B2GP-PLYP-D3(BJ)": -0.09, "CCSD(T)": 0.11}, "agreement": "They disagree on its sign, and span 0.45 eV (180% of ωB97M-V's).", "of_which_eV": {"zero-point": -0.07, "spin–orbit": 0.0}, "dissociation_energy_of_V(SiH3)Cl3⁻_into_these_in_ωB97M-V_eV": 3.42}, {"ion pair": "e⁻ + V(SiH3)Cl3 → V(SiH3)Cl2⁺ (rearranged) + Cl⁻ + e⁻", "eV": {"ωB97M-V": 6.93, "PBE0-D3(BJ)": 7.21, "r²SCAN-D4": 7.69, "B2GP-PLYP-D3(BJ)": 7.1, "CCSD(T)": 7.51}, "agreement": "They agree on its sign, and span 0.76 eV (11% of ωB97M-V's).", "of_which_eV": {"zero-point": 0.01, "spin–orbit": 0.0}}]}], "notes": ["Some or all of the channels that give an ion of VCl3 are missing here, and they may need much less than those given."]}, "structures": [{"species": "V(SiH3)Cl3", "spin": "doublet", "⟨S²⟩_in_ωB97M-V": 0.77, "in_ωB97X-D3(BJ)": {"parts": [{"part": "V", "count": 1, "Hirshfeld_charge_e": 0.27, "Hirshfeld_spin": 1.01}, {"part": "SiH3", "count": 1, "distances_Å": {"V–Si": 2.437}, "Hirshfeld_charge_e": 0.04, "Hirshfeld_spin": -0.06}, {"part": "Cl", "count": 2, "distances_Å": {"V–Cl": 2.139}, "Hirshfeld_charge_e": -0.12, "Hirshfeld_spin": 0.04}, {"part": "Cl", "count": 1, "distances_Å": {"V–Cl": 2.12}, "Hirshfeld_charge_e": -0.07, "Hirshfeld_spin": -0.02}], "angles_degrees": {"Cl–V–Cl": [113, 123], "Cl–V–Si": [92, 95]}, "zero_point_energy_eV": 0.796, "harmonic_wavenumbers_cm⁻¹": "44 82 85 102 114 175 359 396 410 462 496 539 860 951 951 2256 2276 2278", "atoms_Å": "V 0.000 0.000 0.000; Si -0.055 0.905 2.263; H 1.332 0.984 2.772; H -0.663 2.252 2.177; H -0.877 0.010 3.108; Cl 1.124 1.622 -0.826; Cl 0.896 -1.807 0.654; Cl -2.103 0.195 -0.339"}}, {"species": "V(SiH3)Cl3⁺", "spin": "triplet", "⟨S²⟩_in_ωB97M-V": 2.02, "spins_relaxed": ["singlet", "triplet"], "electronic_energies_of_other_low_spins_over_this_one_eV": {"singlet": {"ωB97M-V": 0.32, "PBE0-D3(BJ)": 0.35, "r²SCAN-D4": 0.38, "B2GP-PLYP-D3(BJ)": 0.34, "note": "This is a mixture of spins (⟨S²⟩ is 0.87 in ωB97M-V), so the pure singlet's gap may differ much. It's probably about twice as large."}}, "starts_relaxed": {"by the learned potential": 24, "by DFT": 15}, "in_ωB97X-D3(BJ)": {"parts": [{"part": "V", "count": 1, "Hirshfeld_charge_e": 0.5, "Hirshfeld_spin": 1.99}, {"part": "SiH3", "count": 1, "distances_Å": {"V–Si": 3.392}, "Hirshfeld_charge_e": 0.42, "Hirshfeld_spin": 0.03}, {"part": "Cl", "count": 2, "distances_Å": {"V–Cl": 2.096}, "Hirshfeld_charge_e": -0.01, "Hirshfeld_spin": -0.02}, {"part": "Cl", "count": 1, "distances_Å": {"V–Cl": 2.334}, "Hirshfeld_charge_e": 0.1, "Hirshfeld_spin": 0.02}], "angles_degrees": {"Cl–V–Cl": [115, 117, 128], "Cl–V–Si": [40, 100, 114]}, "zero_point_energy_eV": 0.82, "harmonic_wavenumbers_cm⁻¹": "10i 43 65 80 88 101 305 426 475 565 618 651 923 943 948 2286 2345 2370", "atoms_Å": "V 0.000 0.000 0.000; Si -0.298 -0.623 3.321; H 0.846 -0.659 4.237; H -0.585 0.704 2.742; H -1.489 -1.389 3.701; Cl 1.594 1.277 -0.474; Cl 0.437 -1.681 1.559; Cl -2.025 0.226 -0.499"}}, {"species": "V(SiH3)Cl3⁻", "spin": "triplet", "⟨S²⟩_in_ωB97M-V": 2.03, "spins_relaxed": ["singlet", "triplet"], "starts_relaxed": {"by the learned potential": 24, "by DFT": 15}, "in_ωB97X-D3(BJ)": {"parts": [{"part": "V", "count": 1, "Hirshfeld_charge_e": 0.16, "Hirshfeld_spin": 1.89}, {"part": "SiH3", "count": 1, "distances_Å": {"V–Si": 2.496}, "Hirshfeld_charge_e": -0.27, "Hirshfeld_spin": -0.03}, {"part": "Cl", "count": 3, "distances_Å": {"V–Cl": 2.239}, "Hirshfeld_charge_e": -0.3, "Hirshfeld_spin": 0.05}], "angles_degrees": {"Cl–V–Cl": [114, 115], "Cl–V–Si": [104]}, "zero_point_energy_eV": 0.753, "harmonic_wavenumbers_cm⁻¹": "68 69 98 99 105 112 307 375 388 389 438 438 889 965 965 2145 2145 2150", "atoms_Å": "V 0.000 0.000 0.000; Si -0.014 0.855 2.345; H 1.344 0.953 2.977; H -0.590 2.232 2.498; H -0.805 0.017 3.306; Cl 1.249 1.492 -1.108; Cl 0.919 -2.034 0.178; Cl -2.163 -0.008 -0.577"}}], "notes_on_the_results": {"doubts": ["ωB97M-V is 0.58 eV from CCSD(T) for e⁻ + V(SiH3)Cl3 → V(SiH3)Cl2⁺ (rearranged) + Cl⁻ + e⁻ (and over 0.35 eV for 3 more thresholds), so the main value is unsure.", "CCSD(T) is unsure, since its triples move it by 0.95 eV for e⁻ + V(SiH3)Cl3 → V(SiH3)Cl2⁺ (rearranged) + Cl + 2 e⁻ (and over 0.6 eV for the vertical ionisation energy and 4 more thresholds).", "In the reference determinant of B2GP-PLYP-D3(BJ), V(SiH3)Cl3 is a mixture of spins (⟨S²⟩ is 1.07, against 0.75 for a pure doublet), which makes B2GP-PLYP-D3(BJ) less sure.", "In the reference determinant of B2GP-PLYP-D3(BJ), V(SiH3)Cl2 is a mixture of spins (⟨S²⟩ is 2.20, against 2.00 for a pure triplet), which makes B2GP-PLYP-D3(BJ) less sure.", "In the reference determinant of CCSD(T), V(SiH3)Cl3 at the anion's structure is a mixture of spins (⟨S²⟩ is 1.02, against 0.75 for a pure doublet), which makes CCSD(T) and B2GP-PLYP-D3(BJ) less sure."]}, "run_times": ["ωB97X-D3(BJ) relaxations of a neutral species, with its vibrations, and its single points in four functionals and with spin–orbit coupling, and its ions at that structure, its Hartree–Fock orbitals and its dipole in small fields, in PySCF, 4 runs (1 to 8 atoms): 20 to 2,190 s each on 4 vCPUs (AMD EPYC, Intel Xeon).", "CCSD(T) in a quadruple-zeta basis, in PySCF, 13 runs (4 to 8 atoms): 401 to 3,840 s each on 16 vCPUs (AMD EPYC, Intel Xeon).", "search over the ions' shapes, conformers and spins, with the learned potential OrbMol-v2, 3 runs (4 to 8 atoms): 14 to 32 s each on 4 vCPUs (AMD EPYC).", "ωB97X-D3(BJ) relaxations of a cation, with its vibrations, and its single points in four functionals and with spin–orbit coupling, in PySCF, 5 runs (1 to 8 atoms): 14 to 3,115 s each on 4 vCPUs (AMD EPYC).", "ωB97X-D3(BJ) relaxations of an anion, with its vibrations, and its single points in four functionals and with spin–orbit coupling, in PySCF, 4 runs (1 to 8 atoms): 13 to 2,271 s each on 4 vCPUs (AMD EPYC).", "ωB97X-D3(BJ) relaxations of a neutral species, with its vibrations, and its single points in four functionals and with spin–orbit coupling, in PySCF (4 atoms): 409 s on 4 vCPUs (Intel Xeon).", "CCSD(T) in a quadruple-zeta basis, in PySCF, 6 runs (1 to 4 atoms): 6 to 25 s each on 4 vCPUs (AMD EPYC).", "search over shapes, conformers and spins, with the learned potential OrbMol-v2 (7 atoms): 19 s on 4 vCPUs (AMD EPYC)."]}